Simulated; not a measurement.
{"formula": "CrPd6Te2", "space_group": "I4mm", "property": "electric field gradients and quadrupole couplings", "method": {"name": "r²SCAN", "program": "our DFT code", "known_error": "In our tests on 74 crystals, none a known magnet or with a U, 83 quadrupole couplings lay typically 10% from the measured ones, but small ones can be far off, and in four salts with nearly degenerate d orbitals Fe's Mössbauer splittings were mostly 1.6 to 3 times too large."}, "notes": ["The gradients are for atoms at rest. Vzz is the tensor's principal value of largest size. A coupling is the size of eQVzz/h, for the isotope's tabulated quadrupole moment Q (Stone, IAEA, INDC(NDS)-0833, 2021). A site's number counts its element's sites in the structure's order.", "Spin–orbit coupling is left out, which can move the gradients at and beside Te. In our tests it moved some heavy elements' by next to nothing, and Bi's in Bi₂Se₃ by over half.", "The gradients are those of the magnetic state, whose order, uneven filling of the orbitals or slight distortion can give a site a gradient or an asymmetry that the structure's symmetry forbids. Where it makes a site's atoms differ, the largest is given. An NQR line leaves out the hyperfine field of that order, which would split it.", "The remaining notes are on the crystal's structure and ground state.", "r²SCAN can give a metal moments that are too large, or that the real one lacks, and can choose the wrong order."], "caution": "Some of these results are doubtful; see the notes after them.", "values": {"sites": {"Cr": {"Vzz_1e21_V_per_m2": 0.41, "asymmetry": 0.11, "Vzz_axis": "at right angles to c (towards a neighbouring Pd)", "isotope": "53Cr", "quadrupole_coupling_size_MHz": 1.48, "highest_NQR_line_MHz": 0.741}, "Pd1": {"Vzz_1e21_V_per_m2": -4.4, "asymmetry": 0.01, "isotope": "105Pd", "quadrupole_coupling_size_MHz": 70.2, "highest_NQR_line_MHz": 21.0}, "Pd2": {"Vzz_1e21_V_per_m2": -2.53, "asymmetry": 0.03, "isotope": "105Pd", "quadrupole_coupling_size_MHz": 40.4, "highest_NQR_line_MHz": 12.1}, "Pd3": {"Vzz_1e21_V_per_m2": 3.33, "asymmetry": 0.58, "isotope": "105Pd", "quadrupole_coupling_size_MHz": 53.1, "highest_NQR_line_MHz": 15.1}, "Pd4": {"Vzz_1e21_V_per_m2": 3.23, "asymmetry": 0.49, "isotope": "105Pd", "quadrupole_coupling_size_MHz": 51.5, "highest_NQR_line_MHz": 14.8}, "Te1": {"Vzz_1e21_V_per_m2": null}, "Te2": {"Vzz_1e21_V_per_m2": -7.81, "asymmetry": 0.0}}}, "structure": {"cell": {"a": 4.017, "c": 20.462}, "sites": [["Cr", "2a", 0, 0, 0], ["Pd", "2a", 0, 0, 0.196], ["Pd", "2a", 0, 0, 0.4982], ["Pd", "4b", 0, 0.5, 0.0906], ["Pd", "4b", 0, 0.5, 0.4061], ["Te", "2a", 0, 0, 0.3239], ["Te", "2a", 0, 0, 0.681]], "relaxed_in": "r²SCAN", "starting_structure": "a calculated one, made by putting other elements into a structure from the Materials Project or the Crystallography Open Database and relaxing it with the learned potential PET-OMat"}, "ground_state": {"method": "r²SCAN", "program": "our DFT code", "energy_above_hull_meV_per_atom": 25, "magnetic_order": "antiferromagnetic"}, "notes_on_the_results": {"notes": ["In 10²¹ V/m², Vzz comes out as −0.6 (asymmetry 0.60) at Te1. That isn't given as a value, since it changes much with the k-points.", "At Cr, a coarser mesh of k-points changes the gradient by 18%.", "By Löwdin's projections, Cr's d orbitals hold 4.83 electrons, and dxy + dx²−y² − (dxz + dyz)/2 − dz² is +0.03, with z along the axis of Vzz. These counts move charge from anions to cations, so they compare only between sites with like neighbours, and to about 0.03 electron. A positive imbalance makes Vzz more positive, but uneven p orbitals, which aren't counted, often outweigh it.", "The gradient at Pd1, Pd2, Pd3 and Pd4 is what is left of large parts that cancel. In our repeats of gradients over 0.3 × 10²¹ V/m² that passed our other checks, our DFT code's and VASP's sizes differed by over a quarter at 3 of 36 sites of Pd and 12 of 55 of Pt.", "At Pd1, Pd2, Pd3, Pd4 and Te2, a coarser mesh of k-points may change the gradient by up to a quarter, or by 0.04 × 10²¹ V/m² where it is small."]}, "run_times": {"this_property": ["Our DFT code, r²SCAN single point with electric field gradients, 2 runs (18 atoms, spin-polarised): 1.8 min (280 k-points) and 4.0 min (576 k-points) on 16 vCPUs (AMD EPYC).", "Our DFT code, r²SCAN single point (18 atoms, 280 k-points, spin-polarised): 2.6 min on 16 vCPUs (AMD EPYC).", "Together these used 2.2 vCPU-hours."]}}